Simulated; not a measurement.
{"formula": "Rh5In2As", "space_group": "Pbam", "property": "band gap", "method": {"name": "HSE06, without phonons or spin–orbit coupling", "program": "dft", "known_error": "In our tests HSE06 closed several narrow gaps, of up to 0.3 eV, and an optical one of 0.75 eV. A zero can also be false where the real crystal has a lower symmetry."}, "values": {"band_gap_eV": 0.0, "band_gap_with_spin_orbit_eV": null}, "structure": {"cell": {"a": 5.537, "b": 10.536, "c": 4.198}, "sites": [["Rh", "2a", 0, 0, 0], ["Rh", "4g", 0.1079, 0.2732, 0], ["Rh", "4h", 0.1628, 0.5991, 0.5], ["In", "4h", 0.1338, 0.8534, 0.5], ["As", "2c", 0, 0.5, 0]], "relaxed_in": "r²SCAN", "starting_structure": "a guess, made by putting other elements into another crystal's structure, and relaxing or resizing it with learned potentials"}, "ground_state": {"method": "r²SCAN", "program": "dft", "energy_above_hull_meV_per_atom": 71, "band_gap_eV": 0.0, "magnetic_order": "none"}, "notes_on_the_results": {"notes": ["HSE06 with spin–orbit coupling wasn't run, since so plain a metal would have no gap with it either."]}, "run_times": {"this_property": ["HSE06 single point with band energies (16 atoms, 64 k-points, bands at 7 k-points): 1.9 min on 16 vCPUs (Intel Xeon)."]}}